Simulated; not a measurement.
{"formula": "Ti2CoNi9", "space_group": "P4/mmm", "property": "relaxed structure and formation energy", "method": {"name": "r²SCAN", "program": "dft", "known_error": "On magnetic metals in our tests, it missed measured formation enthalpies by 0.08 eV per atom and volumes by 2% on average. Its competing phases and elements may have used any of our builds. Put on one zero, their energies agreed within 0.13 meV per atom in nine of ten, but about one magnetic run in fifty ended in another state."}, "notes": ["A learned potential took the relaxation's first steps, and DFT finished it. No distortion of lower symmetry was looked for, except any that an order of spins or orbitals brings, so the crystal may be unstable against one.", "The hull is built from a list of measured and predicted phases of these elements, in the same method. Most of those were relaxed by a learned potential and then loosely by DFT, which in a few left the potential's cell as it was.", "In our tests the cohesive energies of 22 transition metals missed by 0.4 eV per atom on average, and a compound carries its elements' errors in proportion.", "The states at the Fermi level are averaged over about 0.1 eV.", "A label such as Ni1 counts that element's sites, in the structure's order.", "The formation energy is relative to ω-Ti (lower in r²SCAN than its usual form), ferromagnetic fcc Co (lower in r²SCAN than its usual form) and ferromagnetic fcc Ni.", "Our list of phases has no other structure of this formula, so none was compared.", "r²SCAN puts the magnetic metals Cr, Fe and Co too low in energy beside many of their compounds, so one that has been made can seem unstable, most of all where that element is among its competing phases. In our tests, the formation energies of CoSb, Co₂P, Zr₂Co, HfCo₂, FeGe, FeSi and Cr₃Si lay about 0.1 to 0.2 eV per atom above measured ones, but those of Pt's alloys with Cr or Fe (CrPt₃, FePt, FePt₃ and Fe₃Pt) lay about as far below.", "r²SCAN can give a metal moments that are too large, or that the real one lacks, and can choose the wrong order."], "caution": "Some of these results are doubtful; see the notes after them.", "values": {"formation_energy_eV_per_atom": -0.279, "energy_above_hull_meV_per_atom": 36, "cohesive_energy_eV_per_atom": 4.94, "band_gap_eV": 0.0, "states_at_fermi_level_per_eV_per_atom": 0.77, "unenhanced_sommerfeld_coefficient_mJ_per_K2_per_mol_of_atoms": 1.83, "density_g_per_cm3": 8.46, "volume_Å3_per_atom": 11.17, "magnetic_order": "ferromagnetic", "kind_of_order_is_decided_in_this_method": false, "net_moment_μB_per_formula_unit": 4.34, "dimensions_of_bonding": 3, "is_polar": false, "nearest_neighbours_Å": {"Co–Ni": 2.47, "Ni–Ni": 2.47, "Ti–Ni": 2.51}, "neighbours": {"Ti": "12 Ni (4 at 2.51, 4 at 2.52 and 4 at 2.54 Å) [cuboctahedron]", "Co": "12 Ni (8 at 2.47 and 4 at 2.51 Å) [cuboctahedron]", "Ni1": "8 Ni at 2.47 Å and 4 Co at 2.51 Å [cuboctahedron]", "Ni2": "8 Ni (4 at 2.51 and 4 at 2.52 Å) and 4 Ti at 2.54 Å [cuboctahedron]", "Ni3": "4 Ti at 2.51 Å and 8 Ni (4 at 2.52 and 4 at 2.53 Å) [cuboctahedron]", "Ni4": "2 Co at 2.47 Å, 8 Ni (2 at 2.47, 4 at 2.51 and 2 at 2.53 Å) and 2 Ti at 2.52 Å [cuboctahedron]"}, "shortest_distances_of_other_pairs_Å": {"Ti–Co": 3.5, "Ti–Ti": 3.55, "Co–Co": 3.55}, "lowest_mixture_of_other_formulas": [{"formula": "TiNi3", "space_group": "P6_3/mmc", "share_of_atoms": 0.667, "formation_energy_eV_per_atom": -0.465, "structure_is_from": "the Materials Project"}, {"formula": "CoNi8", "space_group": "I4/mmm", "share_of_atoms": 0.214, "formation_energy_eV_per_atom": -0.007, "structure_is_from": "Alexandria"}, {"formula": "CoNi", "space_group": "Pmma", "share_of_atoms": 0.119, "formation_energy_eV_per_atom": -0.024, "structure_is_from": "our own calculations"}], "energy_above_that_mixture_meV_per_atom": 36}, "structure": {"cell": {"a": 3.551, "c": 10.627}, "sites": [["Ti", "2g", 0, 0, 0.3294], ["Co", "1a", 0, 0, 0], ["Ni", "1c", 0.5, 0.5, 0], ["Ni", "2e", 0, 0.5, 0.5], ["Ni", "2h", 0.5, 0.5, 0.3318], ["Ni", "4i", 0, 0.5, 0.1618]], "relaxed_in": "r²SCAN", "before_relaxation": {"source": "a calculated one from the Alexandria database", "space_group": "P4/mmm", "cell": {"a": 3.579, "c": 10.77}, "sites": [["Ti", "2g", 0, 0, 0.3298], ["Co", "1a", 0, 0, 0], ["Ni", "1c", 0.5, 0.5, 0], ["Ni", "2e", 0, 0.5, 0.5], ["Ni", "2h", 0.5, 0.5, 0.332], ["Ni", "4i", 0, 0.5, 0.1617]]}}, "notes_on_the_results": {"notes": ["The relaxed crystal is itself among the listed phases, one from Alexandria.", "The magnetic order is undecided, since the lowest states are too close to rank with confidence."]}, "run_times": {"relaxation_and_ground_state": ["The learned potential PET-OMat, first guess at the structure, which DFT may not use (12 atoms): 13 s on 4 vCPUs (AMD EPYC).", "r²SCAN single point, 4 runs (12 atoms): from 13 s (256 k-points, light settings) to 27 s (256 k-points, spin-polarised, light settings) on 4 vCPUs (AMD EPYC), summing to 79 s.", "r²SCAN single point, 10 runs (spin-polarised): from 11 s (24 atoms, 128 k-points, light settings) to 66 s (48 atoms, 64 k-points, light settings) on 16 vCPUs (AMD EPYC), summing to 4.6 min.", "r²SCAN relaxation, 2 runs (spin-polarised): 12 s (12 atoms, 288 k-points, 5 steps) and 61 s (24 atoms, 392 k-points, 4 steps) on 16 vCPUs (AMD EPYC).", "r²SCAN single point with band energies (12 atoms, 784 k-points, bands at 164 k-points, spin-polarised): 16 s on 16 vCPUs (AMD EPYC).", "Together these used 1.7 vCPU-hours."]}}